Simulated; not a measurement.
{"formula": "CaNb2O6", "space_group": "P-31m", "property": "phonon spectrum", "method": {"name": "harmonic phonons by finite displacements in r²SCAN", "program": "Our DFT code for the forces and phonopy 4.13 for the interpolation, with our own scripts for the force constants and sums", "known_error": "In our tests of r²SCAN, 11 of 136 crystals with a measured structure had an imaginary mode, and in 7 crystals whose lowest mode was at 20i to 73i cm⁻¹, VASP's lay within 9 cm⁻¹ of it."}, "notes": ["The force constants are from frozen waves at 8 distinct wavevectors, on a superlattice that is at least 14 Å across.", "The LO–TO splitting is from Born charges and ε∞ found by perturbation theory in our DFT code with r²SCAN.", "The optical frequencies at Γ are without the shift of the longitudinal modes.", "The zone's boundary is listed only where a wave doubles the cell.", "The dispersion's lines are in the reciprocal axes of the conventional cell, and run from Γ up to the wave that doubles the primitive cell. A point with * is interpolated, which is least sure for the lowest branches, and can make a real mode imaginary. At ζ = 0 the longitudinal modes have their shift for that direction.", "A negative frequency is an imaginary one.", "The remaining notes are on the crystal's structure and ground state.", "In a wide-gap oxide of Ti, V, Nb, Ta, Mo or W, the gap in r²SCAN is typically 0 to 15% below the measured edge of absorption, by our tests."], "caution": "Some of these results are doubtful; see the notes after them.", "values": {"has_imaginary_modes": true, "most_imaginary_frequency_cm-1": -110, "most_imaginary_at": "Γ", "highest_frequency_cm-1": 746, "optical_frequencies_at_gamma_cm-1": [-110, 182, 189, 189, 212, 212, 235, 235, 265, 309, 335, 335, 398, 398, 428, 496, 496, 510, 510, 554, 632, 632, 704, 735], "highest_longitudinal_frequency_at_gamma_cm-1": 746, "frequencies_at_zone_boundary_cm-1": {"A": [-104, 77, 77, 110, 162, 162, 184, 184, 241, 241, 262, 271, 282, 336, 336, 416, 416, 437, 497, 497, 515, 515, 623, 623, 696, 705, 732], "L": [15, 64, 94, 147, 165, 169, 180, 199, 205, 224, 247, 277, 289, 332, 381, 390, 463, 470, 472, 524, 561, 582, 584, 615, 663, 720, 734], "M": [33, 66, 108, 129, 155, 161, 176, 204, 215, 237, 272, 274, 285, 336, 362, 382, 461, 470, 473, 527, 537, 556, 629, 636, 679, 734, 745]}, "dispersion_cm-1": {"(ζ, 0, 0)": {"ζ = 0": [-110, 0, 0, 0, 182, 189, 195, 212, 212, 235, 265, 309, 335, 335, 346, 398, 428, 496, 496, 508, 510, 554, 632, 632, 704, 735, 746], "ζ = 1/4*": [-80, 39, 69, 138, 166, 169, 186, 195, 218, 229, 268, 286, 319, 343, 357, 387, 442, 482, 492, 520, 532, 543, 631, 634, 690, 732, 744], "ζ = 1/2": [33, 66, 108, 129, 155, 161, 176, 204, 215, 237, 272, 274, 285, 336, 362, 382, 461, 470, 473, 527, 537, 556, 629, 636, 679, 734, 745]}, "(ζ, ζ, 0)": {"ζ = 0": [-110, 0, 0, 0, 182, 189, 195, 212, 212, 235, 265, 309, 335, 335, 346, 398, 428, 496, 496, 508, 510, 554, 632, 632, 704, 735, 746], "ζ = 1/3*": [-36, 95, 95, 139, 139, 190, 203, 208, 208, 270, 270, 276, 276, 326, 327, 369, 450, 450, 495, 530, 530, 567, 633, 633, 675, 741, 741], "ζ = 1/2": [33, 66, 108, 129, 155, 161, 176, 204, 215, 237, 272, 274, 285, 336, 362, 382, 461, 470, 473, 527, 537, 556, 629, 636, 679, 734, 745]}, "(0, 0, ζ)": {"ζ = 0": [-110, 0, 0, 0, 189, 189, 212, 212, 222, 235, 235, 287, 309, 335, 335, 398, 398, 428, 496, 496, 510, 510, 632, 632, 700, 704, 735], "ζ = 1/4*": [-103, 37, 37, 75, 184, 184, 197, 197, 236, 252, 252, 278, 302, 333, 333, 414, 414, 434, 487, 487, 514, 514, 627, 627, 701, 702, 735], "ζ = 1/2": [-104, 77, 77, 110, 162, 162, 184, 184, 241, 241, 262, 271, 282, 336, 336, 416, 416, 437, 497, 497, 515, 515, 623, 623, 696, 705, 732]}}, "density_of_states": {"bin_width_cm-1": 40, "percent_of_modes": [1, 4, 4, 4, 12, 8, 7, 5, 5, 6, 1, 7, 5, 8, 2, 7, 2, 3, 6], "percent_imaginary": 3.2}, "mean_frequency_cm-1": null, "zero_point_energy_meV_per_atom": null, "vibrational_entropy_J_per_K_mol_atoms": null, "isochoric_heat_capacity_J_per_K_mol_atoms": null}, "measured": ["Measured on CaNb2O6 (Pbcn): highest zone-centre phonon 904 cm⁻¹ (powder, FT-Raman at room temperature)."], "structure": {"cell": {"a": 5.276, "c": 4.953}, "sites": [["Ca", "1a", 0, 0, 0], ["Nb", "2d", "1/3", "2/3", 0.5], ["O", "6k", 0.3695, 0, 0.283]], "relaxed_in": "r²SCAN", "starting_structure": "a calculated one from the Open Quantum Materials Database"}, "ground_state": {"method": "r²SCAN", "program": "our DFT code", "energy_above_hull_meV_per_atom": 47, "magnetic_order": "none"}, "notes_on_the_results": {"notes": ["There are imaginary modes at 6 of the 8 wavevectors that were calculated. The lowest calculated mode is 110i cm⁻¹ at Γ. It has 100% of its kinetic energy on Nb, and moves the atoms mostly along c. Nb moves furthest. So the crystal would distort at 0 K, unless zero-point motion prevents it. Heat can make such a structure stable, which harmonic phonons can't show.", "The sums over the modes don't count as values, since they need every mode to be real. With every imaginary mode, which is 3.2% of all, taken as a real one of the same size, the sums over the zone give a mean frequency of 364 cm⁻¹, a zero-point energy of 67.6 meV per atom, and at 298 K an entropy of 20.2 and a heat capacity of 18.8 J/(K·mol of atoms).", "The remaining notes are on the crystal's structure and ground state.", "The crystal lies 47 meV per atom above another structure of this formula, a measured one (COD 9000191) in space group Pbcn."]}, "run_times": {"this_property": ["Our DFT code, r²SCAN single point, 29 runs: from 6 s (9 atoms, 96 k-points) to 22 s (18 atoms, 48 k-points) on 4 vCPUs (AMD EPYC), summing to 7.7 min.", "Our DFT code, r²SCAN single point, 25 runs: from 7 s (27 atoms, 32 k-points) to 23 s (54 atoms, 16 k-points) on 16 vCPUs, summing to 6.8 min.", "Our DFT code, r²SCAN DFPT permittivity and Born charges with their ground state (9 atoms, 96 k-points, further k-points of its own for the field's response): 12 s on 4 vCPUs (AMD EPYC).", "phonopy, phonon spectrum and thermal properties from given force constants (9 atoms): 3 s on 4 vCPUs (AMD EPYC).", "phonopy, phonon density of states from given force constants (9 atoms): 2 s on 4 vCPUs (AMD EPYC).", "phonopy, phonon dispersion from given force constants (9 atoms): 2 s on 4 vCPUs (AMD EPYC).", "Together these used 2.4 vCPU-hours."]}}